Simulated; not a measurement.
{"formula": "La2SbN", "space_group": "P4/nmm", "property": "orbital make-up of the electronic states", "method": {"name": "r²SCAN+rVV10, with Löwdin's projections of the states", "program": "our DFT code", "known_error": "In our tests on 61 crystals, our DFT code and VASP agreed within 0.05 eV on a centre and 1 point on a share nine times in ten, but another choice of orbitals often changes a share by 10 to 60% of itself, and typically moves a centre by 0.1 eV, or by 0.3 for an early metal's d and 0.7 for a metal's p."}, "notes": ["Our DFT code projects the states on free atoms' orbitals, made orthogonal by Löwdin's method, and our own script averages over energy, so counts and shares are approximate.", "A shell's centre is the mean energy of the middle 80% of its filled states, over all its element's atoms, and its marks are the means around their 10% and 90% points. Its count includes its share of the bonds, so a formally empty shell has one too.", "What a shell has below the lowest energy that is counted, as in the 2s bands of N, O and F, is left out, so its count can be short.", "Energies are from the Fermi level, and states are counted down to −12 eV, or −17 for Sb 5s. A shell may have gaps between its marks, so its centre is a mean and needn't be a level. Weight in a distant band can pull a mark far out, and the centre too.", "Densities of states are of both spins, and are converged to about 5%, except beside narrow peaks and in dips. Those at the Fermi level are averaged over about 0.1 eV, so beside a steep edge they take in its tail.", "The rest of the states lies in shells that aren't named, such as most elements' outer s, or in no orbital, as between the atoms. Most metals' empty p shells aren't projected on, so their neighbours' counts and shares take in part of that weight.", "The d shell of La is wide enough to take in part of the neighbours' states, so its weight in the filled states and at the Fermi level can be too high.", "The f shell of La is empty in the free atom, so its count is mixed in from other states, and its weight in the filled states and at the Fermi level depends much on the projection.", "These states are calculated without spin–orbit coupling, which would split Sb 5p."], "caution": "The crystal's structure or ground state is in some doubt; see the notes after the results.", "values": {"filled_shells": {"La 5d": {"electrons_per_atom": 1.6, "centre_eV": -2.29, "lower_mark_eV": -6.0, "upper_mark_eV": -1.0}, "La 4f": {"electrons_per_atom": 0.2, "centre_eV": -1.7, "lower_mark_eV": -3.7, "upper_mark_eV": -0.5}, "Sb 5s": {"electrons_per_atom": 1.6, "centre_eV": -8.36, "lower_mark_eV": -8.6, "upper_mark_eV": -8.0}, "Sb 5p": {"electrons_per_atom": 3.9, "centre_eV": -1.47, "lower_mark_eV": -2.6, "upper_mark_eV": -0.7}, "N 2p": {"electrons_per_atom": 3.9, "centre_eV": -2.38, "lower_mark_eV": -3.3, "upper_mark_eV": -1.1}}, "states_at_the_fermi_level_per_eV_per_atom": 0.049, "mean_states_per_eV_per_atom_in_ranges_from_the_fermi_level": {"−1.5 to 0 eV": 0.73, "−0.3 to 0 eV": 0.11, "0 to 0.3 eV": 0.041, "0 to 1.5 eV": 0.22}, "shares_at_the_fermi_level_percent": {"Sb 5p": 40, "La 5d": 29, "N 2p": 18, "La 4f": 10, "the rest": 2}, "states_at_the_fermi_level_per_eV_per_atom_of_its_element": {"La 5d": 0.029, "La 4f": 0.01, "Sb 5s": 0.0, "Sb 5p": 0.08, "N 2p": 0.036}}, "structure": {"origin_choice": 2, "cell": {"a": 4.775, "c": 9.41}, "sites": [["La", "2a", 0.75, 0.25, 0], ["La", "2c", 0.25, 0.25, 0.3309], ["Sb", "2c", 0.25, 0.25, 0.7009], ["N", "2c", 0.25, 0.25, 0.0902]], "relaxed_in": "r²SCAN+rVV10", "starting_structure": "a calculated one, made by putting other elements into a structure from the Materials Project or the Crystallography Open Database and relaxing it with the learned potential PET-OMat"}, "ground_state": {"method": "r²SCAN+rVV10", "program": "our DFT code", "energy_above_hull_meV_per_atom": 0, "magnetic_order": "none"}, "notes_on_the_results": {"notes": ["Within 1.5 eV of the Fermi level the density of states, per eV and atom and averaged over about 0.1 eV, is highest (1.53) at −1.35 eV. It stays above half of that from −2.53 to −0.88 eV, which reaches beyond those 1.5 eV. Within 1.5 eV of the Fermi level it is lowest (0.030) at +0.05 eV.", "The remaining notes are on the crystal's structure and ground state.", "The ground state's bands, in r²SCAN+rVV10, touch or overlap only slightly, and that functional can close a real gap."]}, "run_times": {"this_property": ["Our DFT code, r²SCAN+rVV10 single point with density of states (8 atoms, 256 k-points, 1,372-point k-mesh for the density of states): 18 s on 16 vCPUs (AMD EPYC)."]}}